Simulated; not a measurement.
{"formula": "La2NiRh3As4", "space_group": "P-4m2", "property": "optical response and colour of a metal", "method": {"name": "r²SCAN", "program": "dft", "known_error": "In our tests on 21 metals, its reflectance near 633 nm missed the measured one by 4 percentage points in the median, but by 19 to 28 in copper, TiN and AuAl₂, and in an earlier test by 38 in VN."}, "notes": ["The spectrum is that of independent particles, without local fields or spin–orbit coupling. The free electrons' damping isn't calculated, but taken as 0.1 eV. The transitions between bands are smeared by 0.1 eV, and their lifetimes, which would smooth peaks and dips, are left out.", "A reflectance is a flat surface's at normal incidence, and the colour is that of its mirror reflection in daylight. They and ε are means over polarisations. The film is free-standing and has that mean ε, and the sunlight is AM1.5G. The sphere is far smaller than the wavelength, and a value for a range is a mean over photon energy.", "r²SCAN misplaces the f levels of La, so the transitions from or to them are unreliable.", "The lowest plasmon is taken as the first energy at which ε₁ rises through zero with an ε₂ under 2, or under 5 if that zero is sharp. The strongest peak of energy loss can lie far higher. Over 8 eV ε₁ often grazes zero, so the plasmon can be many eV wide, and another zero could have counted. Its energy hasn't been tested against measurement."], "structure": {"cell": {"a": 4.351, "c": 9.711}, "sites": [["La", "2g", 0, 0.5, 0.2504], ["Ni", "1a", 0, 0, 0], ["Rh", "1b", 0.5, 0.5, 0], ["Rh", "2g", 0, 0.5, 0.6168], ["As", "1c", 0.5, 0.5, 0.5], ["As", "1d", 0, 0, 0.5], ["As", "2g", 0, 0.5, 0.873]], "relaxed_in": "r²SCAN", "starting_structure": "a calculated one from the Alexandria database"}, "values": {"unscreened_plasma_energy_of_free_electrons_eV": 3.44, "least_unscreened_plasma_energy_over_polarisations_eV": 2.24, "polarisation_of_plasmon_and_onset": "across c", "lowest_plasmon_eV": 16.28, "interband_onset_eV": null, "reflectance_percent": {"450 nm": 42, "550 nm": 42, "633 nm": 43, "650 nm": 43}, "permittivity_at_633_nm": {"ε1": 1.4, "ε2": 11}, "interband_ε2": {"0.5 eV": 77, "0.75 eV": 37, "1 eV": 26, "1.25 eV": 25, "1.5 eV": 16, "2 eV": 11, "3 eV": 10, "5 eV": 9.3}, "colour_CIELAB": {"L*": 71, "a*": 1, "b*": 1, "C*": 2}, "sunlight_absorbed_by_an_opaque_piece_percent": 46, "daylight_through_a_10_nm_film_percent": 36, "width_of_hyperbolic_range_eV": 0.0, "absorption_of_a_small_sphere_in_water_um2_per_um3": {"400 to 700 nm": 18, "700 to 1350 nm": 7.8}, "mean_interband_ε2_from_800_to_2500_nm": 31}, "ground_state": {"method": "r²SCAN", "program": "dft", "energy_above_hull_meV_per_atom": 34, "magnetic_order": "none"}, "notes_on_the_results": {"notes": ["The free electrons' plasma energy is 3.44 eV (3.9 across c and 2.2 along c). The plasmon is given for light polarised across c, where the crystal conducts best. That polarisation's ε₁ first rises through zero at 1.79 eV, but with an ε₂ of 11 that is too damped to count as a plasmon. The lowest zero that is sharp, or has little loss, is the plasmon at 16.28 eV.", "For light polarised across c, the ε₂ of the transitions between bands is already over 1 at 0.3 eV, the lowest energy that is looked at, so no onset is given. A clear window, in which it stays under 1 just above the plasmon, is looked for only where the plasmon lies under 5 eV.", "At 633 nm, by axis, ε is 2.7 + 12i across c and −1.2 + 10i along c. Depending on the polarisation, it reflects 42% across c and 45% along c, a contrast of 3 points.", "The absorption of a small sphere of it in water has no strong, clear peak between 0.5 and 5 eV, but rises to 47 μm² per μm³ by 5 eV. The sphere's plasmon needs ε₁ near −3.5 and a small ε₂.", "From 6.78 eV to 7.33 eV, ε₁ is negative for one polarisation and positive for another, and that is the widest of several such stretches. But to count as hyperbolic it has to be larger in size than ε₂ in both, and no such range is 0.05 eV wide. Within that stretch it comes nearest at 7.21 eV, where ε is −0.70 + 7.8i across c and 0.64 + 7.4i along c."]}, "run_times": {"this_property": ["r²SCAN single point with independent-particle optics (10 atoms, 294 k-points, 147-point k-mesh for the optics, 176 bands, k·p interpolation between the k-points): 2.1 min on 4 vCPUs (AMD EPYC)."]}}